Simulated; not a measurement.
{"formula": "Co3TeO8", "space_group": "C2/m", "property": "relaxed structure and formation energy", "method": {"name": "r²SCAN+U+rVV10 (U = 2.3 eV on Co)", "program": "dft", "known_error": "On oxides and halides with a U in our tests, it missed measured formation enthalpies by 0.03 eV per atom and volumes by 2% on average. Its competing phases and elements may have used any of our builds. Put on one zero, their energies agreed within 0.13 meV per atom in nine of ten, but about one magnetic run in fifty ended in another state."}, "notes": ["A learned potential took the relaxation's first steps, and DFT finished it. No distortion of lower symmetry was looked for, except any that an order of spins or orbitals brings, so the crystal may be unstable against one.", "The values with spin–orbit coupling rest on a further run, with no atom moved and the spins started along c. All the others leave it out.", "The hull is built from a list of measured and predicted phases of these elements, in the same method. Most of those were relaxed by a learned potential and then loosely by DFT, which in a few left the potential's cell as it was.", "The energies of the metals with a U, and of O₂, F₂ and Cl₂, each have a shift that is fitted to measured formation enthalpies.", "A label such as Co1 counts that element's sites, in the structure's order.", "The formation energy is relative to Co's fitted energy, trigonal Te and O₂'s fitted energy.", "Its gap is called direct or indirect in the zone of the magnetic cell, which is twice as large as the crystal's primitive cell and folds its bands.", "In our tests on oxides, the gap in r²SCAN with a U missed measured ones by 0.5 eV on average, and was about as often too wide as too narrow.", "r²SCAN+U+rVV10 can choose the wrong magnetic order, or give one to a crystal that really has none."], "caution": "Some of these results are doubtful; see the notes after them.", "values": {"formation_energy_eV_per_atom": -0.998, "energy_above_hull_meV_per_atom": 141, "band_gap_eV": 1.04, "gap_is_direct": false, "least_direct_gap_eV": 1.07, "density_g_per_cm3": 5.67, "volume_Å3_per_atom": 10.56, "magnetic_order": "antiferromagnetic", "kind_of_order_is_decided_in_this_method": true, "net_moment_μB_per_formula_unit": 0.0, "formation_energy_with_spin_orbit_eV_per_atom": -0.994, "band_gap_with_spin_orbit_eV": 1.03, "dimensions_of_bonding": 2, "is_polar": false, "nearest_neighbours_Å": {"Co–O": 1.84, "Te–O": 1.93}, "neighbours": {"Co1": "6 O (2 at 1.84 and 4 at 1.92 Å) [CoO₆ octahedron, angles 82 to 98°]", "Co2": "6 O (2 at 1.90 and 4 at 1.92 Å) [CoO₆ octahedron, angles 81 to 99°]", "Te": "6 O (2 at 1.93 and 4 at 1.95 Å) [TeO₆ octahedron, angles 82 to 98°]", "O1": "3 Co (1 at 1.84 and 2 at 1.90 Å)", "O2": "2 Co at 1.92 Å and 1 Te at 1.93 Å", "O3": "2 Co at 1.92 Å and 1 Te at 1.95 Å"}, "shortest_distances_of_other_pairs_Å": {"Co–Co": 2.87}, "lowest_mixture_of_other_formulas": [{"formula": "Co2TeO6", "space_group": "P4_2/mnm", "share_of_atoms": 0.75, "formation_energy_eV_per_atom": -1.184, "structure_is_by_analogy": true}, {"formula": "Co3O4", "space_group": "Fd-3m", "share_of_atoms": 0.194, "formation_energy_eV_per_atom": -1.294, "structure_is_from": "the Materials Project"}, {"formula": "O2", "share_of_atoms": 0.056}], "energy_above_that_mixture_meV_per_atom": 141}, "structure": {"cell": {"a": 9.924, "b": 5.778, "c": 5.553, "beta": 127.29}, "sites": [["Co", "2a", 0, 0, 0], ["Co", "4e", 0.25, 0.25, 0], ["Te", "2b", 0, 0.5, 0], ["O", "4i", 0.2303, 0, 0.199], ["O", "4i", 0.2575, 0, 0.7799], ["O", "8j", 0.0085, 0.2459, 0.7781]], "relaxed_in": "r²SCAN+U+rVV10 (U = 2.3 eV on Co)", "before_relaxation": {"source": "a calculated one from the Materials Project", "space_group": "C2/m", "cell": {"a": 10.608, "b": 5.814, "c": 6.054, "beta": 123.73}, "sites": [["Co", "2a", 0, 0, 0], ["Co", "4e", 0.25, 0.25, 0], ["Te", "2b", 0, 0.5, 0], ["O", "4i", 0.2132, 0, 0.1609], ["O", "4i", 0.2769, 0, 0.8143], ["O", "8j", 0.0031, 0.2447, 0.7908]]}}, "notes_on_the_results": {"notes": ["The crystal's structure is within 0.1 Å of space group R-3m.", "Through its 6 O, each Co shares edges with 4 Co and 2 Te. Through its 6 O, Te shares edges with 6 Co.", "The strongest bonds, judged by their lengths, form layers, and the shortest contact between those is O–O at 2.95 Å.", "Another structure of this formula, one from the Materials Project in space group P6_3mc, lies 45 meV per atom below the crystal. That structure has a formation energy of −1.043 eV per atom and 10.1 Å³ per atom, and is listed with 24 atoms in its primitive cell. On its own mesh of k-points, that structure's gap is 0.6 eV in r²SCAN+U+rVV10 (a full calculation may find another magnetic order, and a gap that differs by about 1 eV).", "Occupations of the d shells' natural orbitals, out of 1 for each spin, with U = 2.3 eV on Co: Co1, majority 1.00 × 2, 0.99, 0.53, 0.51 and minority 0.99 × 2, 0.50, 0.36, 0.26; Co2, 0.99 × 2, 0.98, 0.35, 0.32 in both spins.", "The electrons with a U may settle in several states, and this is the lowest that a search found in this cell."]}, "run_times": {"relaxation_and_ground_state": ["The learned potential PET-OMat, first guess at the structure, which DFT may not use (12 atoms): 11 s on 4 vCPUs (AMD EPYC).", "r²SCAN+U+rVV10 single point, 7 runs (12 atoms): from 10 s (96 k-points, light settings) to 21 s (4×4×4 k-mesh, spin-polarised) on 4 vCPUs (AMD EPYC), summing to 1.9 min.", "r²SCAN+U+rVV10 single point, 26 runs (spin-polarised): from 8 s (12 atoms, 96 k-points, light settings) to 24 s (24 atoms, 72 k-points, light settings) on 16 vCPUs (AMD EPYC), summing to 5.2 min.", "r²SCAN+U+rVV10 search for the lowest filling of the orbitals, 5 runs (12 atoms, spin-polarised, light settings): from 2.7 min to 19 min (both of those: 3×3×3 k-mesh) on 4 vCPUs, summing to 34 min.", "r²SCAN+U+rVV10 search for the lowest filling of the orbitals, 2 runs (spin-polarised, light settings): 14 s (12 atoms, 3×3×3 k-mesh) and 23 s (24 atoms, 15 k-points) on 16 vCPUs (Intel Xeon).", "r²SCAN+U+rVV10 relaxation, 17 runs: from 13 s (12 atoms, 144 k-points, spin-polarised, 2 steps) to 2.4 min (12 atoms, 336 k-points, spin-polarised, 20 steps) on 16 vCPUs (AMD EPYC), summing to 12 min.", "r²SCAN+U+rVV10 single point, 2 runs (24 atoms, spin-polarised, light settings): 73 s (72 k-points) and 2.0 min (60 k-points) on 16 vCPUs.", "r²SCAN+U+rVV10 single point, 11 runs (12 atoms): from 9 s (144 k-points, light settings) to 45 s (336 k-points, spin-polarised) on 4 vCPUs (Intel Xeon), summing to 5.2 min.", "r²SCAN+U+rVV10 single point, 54 runs (spin-polarised): from 5 s (12 atoms, 5×5×5 k-mesh, light settings) to 3.4 min (24 atoms, 63 k-points, light settings) on 16 vCPUs (Intel Xeon), summing to 24 min.", "r²SCAN+U+rVV10 relaxation, 21 runs (spin-polarised): from 13 s (12 atoms, 336 k-points, 2 steps) to 6.2 min (12 atoms, 252 k-points, 27 steps) on 16 vCPUs, summing to 36 min.", "r²SCAN+U+rVV10 relaxation, 2 runs (12 atoms): 48 s (336 k-points, 7 steps) and 50 s (4×4×4 k-mesh, 8 steps) on 4 vCPUs (Intel Xeon).", "r²SCAN+U+rVV10 single point with band energies, 4 runs (24 atoms, spin-polarised): from 10 s (30 k-points, bands at 9 k-points) to 73 s (192 k-points, bands at 86 k-points) on 16 vCPUs (Intel Xeon), summing to 2.6 min.", "r²SCAN+U+rVV10+SOC single point with band energies (24 atoms, 30 k-points, bands at 9 k-points): 7.0 min on 16 vCPUs (Intel Xeon).", "Together these used 27 vCPU-hours."]}}